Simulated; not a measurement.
{"formula": "RhGeS", "space_group": "P2_1", "property": "spin–orbit splittings at the band edges", "method": {"name": "r²SCAN with spin–orbit coupling", "program": "dft", "known_error": "In our tests on 11 semiconductors with no atom heavier than tellurium, r²SCAN's split-off energies were typically 5% under the measured ones (in Carrier and Wei, arXiv:cond-mat/0403409), while its gaps are usually too narrow, and its spin splittings have had only one test against measurement (Sakano et al., arXiv:1205.3005)."}, "notes": ["The bands, and so the gap, were made self-consistent with spin–orbit coupling, with no atom moved.", "Coordinates of k are in the reciprocal axes of the conventional cell."], "caution": "Some of these results are doubtful; see the notes after them.", "structure": {"cell": {"a": 5.976, "b": 5.961, "c": 6.061, "beta": 113.91}, "sites": [["Ge", "2a", 0.1545, 0, 0.1185], ["Ge", "2a", 0.3396, 0.4964, 0.4335], ["Rh", "2a", 0.2621, 0.1305, 0.5487], ["Rh", "2a", 0.2852, 0.6296, 0.0349], ["S", "2a", 0.1532, 0.7449, 0.6224], ["S", "2a", 0.3355, 0.2502, 0.9365]], "relaxed_in": "r²SCAN", "starting_structure": "a guess, made by putting other elements into a known structure and scaling its cell"}, "values": {"r²SCAN_gap_without_the_coupling_eV": 0.59, "r²SCAN_gap_with_the_coupling_eV": 0.56, "valence_top_at": "near k = (0.5, 0.35, 0)", "conduction_bottom_at": "zone-boundary point k = (0, 0, 0.5)", "valence_spin_splitting_meV": 70, "conduction_spin_splitting_meV": 0, "conduction_spin_splitting_coefficient_α_eV_Å": 0.12}, "ground_state": {"method": "r²SCAN", "program": "dft", "energy_above_hull_meV_per_atom": 16, "magnetic_order": "none"}, "notes_on_the_results": {"notes": ["r²SCAN's gap with the coupling, 0.56 eV, is well under HSE06's with spin–orbit coupling, 0.95, which can make the spin splittings many times too large.", "Without the coupling, neither edge is a threefold level that lies clear of the other bands, so no split-off energy is given.", "Spins at the valence edge: the band's two branches lie 70 meV apart. The edge lies 0.154 Å⁻¹ from the zone-boundary point k = (0.5, 0.5, 0), where time reversal makes them meet, and 173 meV higher than the band there. That is more than the splitting, so the edge has been moved by something else, and no linear coefficient describes it.", "Spins at the conduction edge: the band's two branches lie within 1 meV of each other. Near the zone-boundary point k = (0, 0, 0.5) they part by 2αk, with a linear coefficient α of 0.12 eV Å along [0 0 1], 0.05 along [0 1 0], and next to nothing at right angles to both. The spins mix Rashba's pattern with a radial one. Their component along any one axis makes up at most 81% of their squared length, with each direction of k weighted by its splitting squared. Rashba's pattern makes up 56% of the spins' squared length, with the same weights.", "The remaining notes are on the crystal's structure and ground state.", "The crystal lies 16 meV per atom above another structure of this formula, one built by analogy in space group Pbca.", "At its size, the gap in r²SCAN is typically 20 to 40% too narrow, by our tests, and can be under half the real one."]}, "run_times": {"this_property": ["r²SCAN+SOC single point with band energies (12 atoms, 72 k-points, with a search for the band edges over many further k-points): 57 s on 16 vCPUs (AMD EPYC)."]}}